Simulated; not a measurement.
{"formula": "EuS", "space_group": "Fm-3m", "property": "the elastic constants, and the bulk, shear and Young's moduli", "method": {"name": "small strains, starting from the crystal as relaxed in PBEsol", "program": "our DFT code", "run_in": "PBEsol", "as_run": ["Our DFT code strained the relaxed crystal, in PBEsol."], "in_general": "The cell is strained slightly along each independent direction, its atoms are relaxed, and the elastic constants are read from the stresses, in the ground state's own method and magnetic order. The moduli are Hill's means for a dense polycrystal at 0 K. They say how a perfect crystal gives at first, and nothing of when it yields or breaks. Our DFT code, VASP or ABINIT gives the forces and stresses, and our own scripts fit the constants to them. Outside our DFT code they also relax the atoms, and they correct VASP's stress for its cutoff.", "caveats": ["The ground state's runs didn't search the filling of the open d or f shell, so a state of lower energy, perhaps with a gap, may have been missed."]}, "notes": ["Our DFT code strained the relaxed crystal, in PBEsol."], "values": {"bulk_modulus_in_GPa": 60, "shear_modulus_in_GPa": 44, "Young's_modulus_in_GPa": 107}, "structure": {"cell": {"a": 5.727}, "sites": [["Eu", "4a", 0, 0, 0], ["S", "4b", 0.5, 0.5, 0.5]], "relaxed_in": "PBEsol", "starting_structure": "a measured one from the Crystallography Open Database"}, "notes_on_the_results": {"notes": ["Elastic constants in GPa (atoms relaxed under strains of about 2%): C₁₁ = 164, C₁₂ = 8.9, C₄₄ = 30.1.", "A polycrystal, by Hill's mean: bulk modulus 60.5 GPa, shear modulus 44.4 GPa, Young's modulus 107 GPa, Poisson's ratio 0.20."]}, "run_times": {"this_calculation": ["Our DFT code, PBEsol relaxation in a fixed cell for the elastic constants, 2 runs (2 atoms, 20×20×20 k-mesh, spin-polarised, 1 step): 15 to 17 s each on 16 vCPUs (Intel Xeon).", "Our DFT code, PBEsol relaxation in a fixed cell for the elastic constants (2 atoms, 20×20×20 k-mesh, spin-polarised, 1 step): 23 s on 4 vCPUs (Intel Xeon).", "Together these used 10 vCPU-minutes."]}}